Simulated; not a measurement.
{"formula": "MgS", "space_group": "F-43m", "property": "relaxed structure and ground state", "method": {"name": "optB88-vdW", "program": "VASP 6.6.1", "in_general": "The crystal is relaxed with density functional theory in VASP, a plane-wave PAW code, using optB88-vdW, a nonlocal van der Waals functional, with spin. DFT starts from a learned potential's guess (PET-MAD or PET-OMat) where that lies near the starting structure, and from the starting structure too where the guess goes far. A few collinear magnetic orders are tried wherever a moment survives, and the relaxation keeps the starting symmetry unless such an order lowers it. All this is at 0 K, for perfectly ordered crystals, without zero-point energy, spin–orbit coupling or a Hubbard U. VASP gives the energies, forces and stresses, and our own optimiser moves the atoms and the cell, with the stress corrected for the finite cutoff."}, "values": {"volume_Å3_per_atom": 22.83, "density_g_per_cm3": 2.05, "formation_energy_eV_per_atom": -1.6, "band_gap_eV": 3.44, "least_direct_gap_eV": 3.44, "magnetic_order": "none"}, "structure": {"cell": {"a": 5.674}, "sites": [["Mg", "4a", 0, 0, 0], ["S", "4c", 0.25, 0.25, 0.25]], "relaxed_in": "optB88-vdW", "starting_structure": "a calculated one from the Open Quantum Materials Database", "before_relaxation": {"space_group": "F-43m", "cell": {"a": 5.68}, "sites": [["Mg", "4a", 0, 0, 0], ["S", "4c", 0.25, 0.25, 0.25]]}}, "notes_on_the_results": {"notes": ["Relaxed MgS: space group F-43m, 2 atoms in the primitive cell, 22.83 Å³ per atom, 2.05 g/cm³", "Neighbours: Mg has 4 S at 2.46 Å [MgS₄ tetrahedron]. S has 4 Mg at 2.46 Å.", "Formation energy: −1.600 eV per atom, from hcp Mg (space group P6_3/mmc) and orthorhombic S₈ (space group Fddd).", "Magnetism: no moments survive from a start with parallel spins.", "Band gap (optB88-vdW): 3.44 eV, direct, at Γ."]}, "run_times": {"this_calculation": ["VASP, optB88-vdW single point, 2 runs (2 atoms): 7 s (5×5×5 k-mesh, spin-polarised, light settings) and 11 s (432 k-points) on 16 vCPUs (Intel Xeon).", "The learned potential PET-OMat, finite-difference Hessian to precondition DFT's relaxation (2 atoms): 9 s on 4 vCPUs (Intel Xeon).", "VASP, optB88-vdW relaxation (2 atoms, 5×5×5 k-mesh, 3 steps): 19 s on 16 vCPUs (Intel Xeon).", "VASP, optB88-vdW single point with band energies (2 atoms, 6×6×6 k-mesh, bands at 82 k-points): 19 s on 16 vCPUs (Intel Xeon).", "Together these used 16 vCPU-minutes."]}}